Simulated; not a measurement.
{"formula": "SrPtTeO6", "space_group": "P312", "property": "refractive index and optical absorption", "method": {"name": "r²SCAN by independent particles, moved to HSE06's gap, without excitons, local fields, phonons or spin–orbit coupling", "program": "dft", "known_error": "In our tests on 54 crystals with direct gaps over 1.2 eV, it missed the refractive index measured below the gap by 3% on average, while Abbe numbers were about a quarter too high, and absorption near the edge was often only half the measured."}, "notes": ["If p, d or f levels of Pt and Te form a band edge, spin–orbit coupling mixes them, which can brighten a weak or forbidden transition, though not one that parity forbids.", "If this gap lies between the filled and the empty d levels of Pt, excitations within that shell can absorb light far below it.", "The onsets share the error of HSE06's gap. We have no test on such crystals, and in our tests on nine compounds of Pd, Pt or Ir without moments, none an oxide, fluoride or chloride, HSE06 missed the measured gap by 0.3 eV on average, either way.", "Coordinates of k are in the reciprocal axes of the conventional cell.", "The remaining notes are on the crystal's structure and ground state.", "In our tests on compounds of Rh, Ir, Pd, Pt or Au with oxygen or a halogen, the gap in r²SCAN was typically 30 to 50% narrower than HSE06's, which may itself be too wide."], "caution": "Some of these results are doubtful; see the notes after them.", "structure": {"cell": {"a": 5.232, "c": 5.404}, "sites": [["Sr", "1a", 0, 0, 0], ["Pt", "1d", "1/3", "2/3", 0.5], ["Te", "1f", "2/3", "1/3", 0.5], ["O", "6l", 0.3734, 0.01, 0.6998]], "relaxed_in": "r²SCAN", "starting_structure": "a calculated one, made by putting other elements into a structure from the Materials Project or the Crystallography Open Database and relaxing it with the learned potential PET-OMat"}, "values": {"refractive_index_at_long_wavelengths": 2.0, "electronic_permittivity": 4.01, "refractive_index_at_589_nm": 2.05, "refractive_index_at_589_nm_by_polarisation": {"across c": 2.11, "along c": 1.93}, "birefringence_at_long_wavelengths": 0.166, "birefringence_at_589_nm": 0.189, "abbe_number": 27, "onset_of_direct_absorption_at_1_per_μm_eV": 4.21, "onset_above_band_gap_eV": 0.14, "onset_of_direct_absorption_at_10_per_μm_eV": 4.4, "direct_absorption_at_589_nm_per_μm": 0, "efficiency_of_an_ideal_solar_cell_0.5_μm_thick_by_direct_absorption_percent": 0.0}, "ground_state": {"method": "r²SCAN", "program": "dft", "energy_above_hull_meV_per_atom": 0, "magnetic_order": "none"}, "notes_on_the_results": {"notes": ["Every transition is moved up by 1.33 eV, which makes the least direct gap 4.15 eV, as in HSE06. The band gap in HSE06 is 4.07 eV, and without phonons nothing is absorbed between the two.", "The transition across r²SCAN's least direct gap, at a point near k = (0.66, −0.33, 0.03), is weak: its Kane energy 2|p|²/m is 0.02 eV, as a mean over polarisations (0.00 across c and 0.07 along c). The first transition at that point whose mean Kane energy is 1 eV or more lies 1.65 eV higher.", "The polarisations' onsets lie close together: their spread, from where one reaches 1 per μm to where all do, is 0.08 eV.", "Up to 11 eV, the mean ε₂, smoothed, has peaks of 1.9 at 4.8 eV, 5.5 at 7.2 eV, 5.9 at 7.6 eV and 2.7 at 10.0 eV.", "Spin–orbit coupling, which is left out, narrows the least direct gap by 0.21 eV, and may move the onsets by as much."]}, "run_times": {"this_property": ["HSE06 single point with band energies (9 atoms, 81 k-points, bands at 5 k-points): 30 s on 16 vCPUs (AMD EPYC).", "r²SCAN single point with independent-particle optics, 2 runs (9 atoms, 150 k-points): 11 s (1 k-point for the optics, 25 empty bands) and 8.6 min (38 empty bands) on 4 vCPUs (AMD EPYC).", "Together these used 43 vCPU-minutes."]}}